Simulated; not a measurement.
{"formula": "Zr3Ga2", "space_group": "P4/mbm", "property": "relaxed structure and formation energy", "method": {"name": "r²SCAN", "program": "dft", "known_error": "On alloys and other crystals with few anions or none in our tests, it missed measured formation enthalpies by 0.05 eV per atom and volumes by 1.5% on average."}, "notes": ["A learned potential took the relaxation's first steps, and DFT finished it. No distortion of lower symmetry was looked for, except any that an order of spins or orbitals brings, so the crystal may be unstable against one.", "The hull is built from a list of measured and predicted phases of these elements, in the same method. Most of those were relaxed by a learned potential and then loosely by DFT, which in a few left the potential's cell as it was.", "In our tests the cohesive energies of 22 transition metals missed by 0.4 eV per atom on average, and a compound carries its elements' errors in proportion.", "The states at the Fermi level are averaged over about 0.1 eV.", "A label such as Zr1 counts that element's sites, in the structure's order.", "The formation energy is relative to ω-Zr (lower in r²SCAN than its usual form) and α-Ga.", "Our list of phases has no other structure of this formula, so none was compared.", "r²SCAN can give a metal moments that are too large, or that the real one lacks, and can choose the wrong order."], "values": {"formation_energy_eV_per_atom": -0.62, "energy_above_hull_meV_per_atom": 0, "cohesive_energy_eV_per_atom": 5.17, "band_gap_eV": 0.0, "states_at_fermi_level_per_eV_per_atom": 0.66, "unenhanced_sommerfeld_coefficient_mJ_per_K2_per_mol_of_atoms": 1.55, "density_g_per_cm3": 6.86, "volume_Å3_per_atom": 20.0, "magnetic_order": "antiferromagnetic", "kind_of_order_is_decided_in_this_method": true, "net_moment_μB_per_formula_unit": 0.0, "dimensions_of_bonding": 3, "is_polar": false, "nearest_neighbours_Å": {"Ga–Ga": 2.53, "Zr–Ga": 2.79}, "neighbours": {"Zr1": "4 Ga at 2.91 Å and 10 Zr (8 at 3.28 and 2 at 3.73 Å)", "Zr2": "6 Ga (2 at 2.79 and 4 at 2.90 Å) and 11 Zr at 3.28 to 3.82 Å", "Ga": "1 Ga at 2.53 Å and 8 Zr (2 at 2.79, 4 at 2.90 and 2 at 2.91 Å)"}, "lowest_mixture_of_other_formulas": [{"formula": "Zr5Ga3", "space_group": "P6_3/mcm", "share_of_atoms": 0.8, "formation_energy_eV_per_atom": -0.582, "structure_is_from": "the Materials Project"}, {"formula": "ZrGa", "space_group": "I4_1/amd", "share_of_atoms": 0.2, "formation_energy_eV_per_atom": -0.724, "structure_is_from": "the Materials Project"}], "energy_above_that_mixture_meV_per_atom": -10}, "measured": ["Measured at an unlisted temperature: a = 7.349 Å and c = 3.692 Å (Zeitschrift für Metallkunde 53, 474, 1962; COD 1522710). The relaxed volume is 0.3% larger. In the measured cell, the relaxed fractional coordinates put every atom within 0.04 Å of its measured place.", "Measured: volume 19.94 Å³/atom (diffraction)."], "structure": {"cell": {"a": 7.326, "c": 3.725}, "sites": [["Zr", "2a", 0, 0, 0], ["Zr", "4h", 0.1768, 0.6768, 0.5], ["Ga", "4g", 0.3779, 0.8779, 0]], "relaxed_in": "r²SCAN", "before_relaxation": {"source": "a measured one from the Crystallography Open Database", "space_group": "P4/mbm", "cell": {"a": 7.349, "c": 3.692}, "sites": [["Zr", "2a", 0, 0, 0], ["Zr", "4h", 0.18, 0.68, 0.5], ["Ga", "4g", 0.38, 0.88, 0]]}}, "notes_on_the_results": {"notes": ["The relaxed crystal is itself among the listed phases, one from the Materials Project, and the Materials Project or the COD lists a sample in its space group."]}, "run_times": {"relaxation_and_ground_state": ["r²SCAN single point, 10 runs (10 atoms): from 6 s (216 k-points, light settings) to 2.5 min (216 k-points, spin-polarised, light settings) on 4 vCPUs (AMD EPYC), summing to 9.8 min.", "r²SCAN single point, 14 runs (spin-polarised): from 18 s (20 atoms, 108 k-points, light settings) to 2.0 min (20 atoms, 112 k-points, light settings) on 16 vCPUs, summing to 11 min.", "r²SCAN relaxation (10 atoms, 180 k-points, 5 steps): 28 s on 4 vCPUs (AMD EPYC).", "r²SCAN relaxation (20 atoms, 5×5×5 k-mesh, spin-polarised, 5 steps): 45 s on 16 vCPUs (AMD EPYC).", "r²SCAN single point with band energies (20 atoms, 250 k-points, bands at 88 k-points, spin-polarised): 64 s on 16 vCPUs (AMD EPYC).", "Together these used 4.2 vCPU-hours."]}}